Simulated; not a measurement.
{"material": "Pt5P2", "space_group": "C2/c (15)", "method": "Plane-wave PAW DFT in our DFT code, on a perfect, fully ordered crystal, which may really be disordered, or stable only at another pressure or temperature. The main method, r²SCAN, relaxed it at 0 K within its space group, and searched its primitive cell for a lower electronic or magnetic state. Its Fermi surface is in r²SCAN, PBEsol, LAK (the meta-GGA of Lebeda, Aschebrock and Kümmel), HSE06 and r²SCAN with spin–orbit coupling, all from that structure and any moments, with no further search. Spin–orbit coupling is left out unless it's named. The interpolated bands were cut into sheets at a row of energies, for a thermal mean at 295 K, and Chambers's formula was summed over the electrons' semiclassical orbits on them, without magnetic breakdown. Except in any section on phonons, the scattering isn't calculated. Every state is assumed to have either the same mean free path λ or the same relaxation time, whose size then cancels from the weak-field Hall coefficient. In r²SCAN, PBEsol, LAK, HSE06 and r²SCAN with spin–orbit coupling the sheets are the program's coarser ones, since the run with the usual ones failed. The Hall tensors for assumed scattering in r²SCAN, PBEsol, LAK, HSE06 and r²SCAN with spin–orbit coupling, at 295 K, and any bands' parts of them, come instead from further runs, in which our own code summed the weak-field limit of Chambers's formula over the sheets' triangles, with no orbits. Those sheets were cut at the usual accuracy, though in r²SCAN, PBEsol, LAK, HSE06 and r²SCAN with spin–orbit coupling without the program's optional refinement.", "definitions": "The Hall tensor R is that of E = (R B) × J, and is negative for electrons. Its mean is a third of its trace. The Hall density is 1/|eR|, from that mean, and counts the carriers only for a single round pocket. ρλ is the resistivity times an equal path, and its mean is that of the mean conductivity. The Hall mobility is the size of the mean R over the mean resistivity, so in an anisotropic metal it mixes directions. It's left out where the anisotropy is extreme, or puts it above the mobility for every choice of axes. The ballistic conductance is per area of the named plane. x lies along a, y in the plane of a and b, and z at right angles to both.", "tests": "Our tests, as shares of a Hall tensor's largest component (or of 0.5e-10 m³/C, if that is more), for assumed scattering: in the main method, finer meshes and sheets moved about 4,000 metals' tensors at 0 K by a median 0.3%, about one in 100 by over 10%, and the worst by 56%. Our own sum over the triangles stands in for the orbits where the usual sheets failed, where ρλ differs over tenfold between directions, or where the tensors at 0 and 295 K lie very far apart. In PBEsol, VASP with BoltzTraP2 repeated 131 cells of up to 8 atoms within a median 2.5% for equal paths and 5% for equal times, though a tenth were over about 20% off, and the worst 73%. The finer settings moved the mean transverse magnetoresistance at 100 T nm by a median 0.3% of itself and up to 20%, where it's over 0.001%. HSE06's k-mesh is twice as coarse as the others', and neither it nor the phonons' meshes were tested.", "lab_check": "Our Hall coefficients missed their lab check, which was fixed beforehand for equal paths. In 15 nonmagnetic compounds at room temperature, two of them silicides and none an aluminide, the main method's differed from the measured ones by a median 59%, with one sign wrong, and 5 of 14 elements' signs were wrong too. For equal times the compounds' differed by 57%, with no sign wrong. With the phonons' own scattering they differed by 39%, with no sign wrong, in the 14 that gave a value. Most of the measurements are of films or were read off figures, and three doubtful ones were left out. Other studies of three of our worst misses, which we looked for only afterwards, differ from those used by up to tenfold and lie nearer to ours, so these figures may overstate our errors up to twofold.", "doubts": ["Some of these results are doubtful; see the notes after them."], "with_the_phonons'_scattering": "Its phonons weren't calculated, so its stability is unchecked too.", "Hall_coefficient_at_295_K_for_assumed_scattering_1e-10_m3_C": {"r²SCAN": {"equal_mean_free_paths": {"xx": -1.47, "xz": -0.634, "yy": 3.7, "zx": -0.34, "zz": -0.642, "mean": 0.531}, "equal_relaxation_times": {"xx": 0.825, "xz": -0.537, "yy": 3.11, "zx": -0.302, "zz": 1.46, "mean": 1.8}}, "PBEsol": {"equal_mean_free_paths": {"xx": -0.618, "xz": -0.327, "yy": 3.59, "zx": -0.316, "zz": -1.4, "mean": 0.526}, "equal_relaxation_times": {"xx": 1.94, "xz": 0.261, "yy": 3.13, "zx": 0.093, "zz": 0.792, "mean": 1.96}}, "LAK": {"equal_mean_free_paths": {"xx": -2.15, "xz": -0.818, "yy": 3.58, "zx": -0.284, "zz": 0.222, "mean": 0.551}, "equal_relaxation_times": {"xx": -0.32, "xz": -1.13, "yy": 2.85, "zx": -0.553, "zz": 2.31, "mean": 1.61}}, "HSE06": {"equal_mean_free_paths": {"xx": -4.12, "xz": -0.115, "yy": 4.05, "zx": 0.198, "zz": -1.24, "mean": -0.435}, "equal_relaxation_times": {"xx": -1.16, "xz": -0.532, "yy": 4.53, "zx": -0.264, "zz": 0.522, "mean": 1.3}}, "r²SCAN with spin–orbit coupling": {"equal_mean_free_paths": {"xx": -2.78, "xz": -1.11, "yy": 6.79, "zx": -0.495, "zz": -0.339, "mean": 1.23}, "equal_relaxation_times": {"xx": 0.823, "xz": -1.33, "yy": 6.42, "zx": -0.685, "zz": 2.99, "mean": 3.41}}}, "its_mean_for_equal_paths": {"sign": "The methods disagree on its sign.", "range_across_methods_1e-10_m3_C": 1.67, "as_percent_of_their_mean_size": 250.0, "equal_times_give_the_opposite_sign_in": ["HSE06"]}, "from_that_mean": {"r²SCAN": {"sign": "as of holes", "Hall_density_1e22_per_cm3": 11.8, "Hall_density_per_atom": 1.82, "Hall_mobility_for_each_nm_of_path_cm2_V_s": 0.3}, "PBEsol": {"sign": "as of holes", "Hall_density_1e22_per_cm3": 11.9, "Hall_density_per_atom": 1.84, "Hall_mobility_for_each_nm_of_path_cm2_V_s": 0.297}, "LAK": {"sign": "as of holes", "Hall_density_1e22_per_cm3": 11.3, "Hall_density_per_atom": 1.75, "Hall_mobility_for_each_nm_of_path_cm2_V_s": 0.308}, "r²SCAN with spin–orbit coupling": {"sign": "as of holes", "Hall_density_1e22_per_cm3": 5.09, "Hall_density_per_atom": 0.788, "Hall_mobility_for_each_nm_of_path_cm2_V_s": 0.554}}, "by_band_in_r²SCAN_for_equal_paths": {"about": "The bands near the Fermi level, upwards in energy, but for those with next to no part. Two that a screw axis sticks together on a face of the zone count as one.", "bands": [{"percent_of_the_conductivity": 4.2, "part_of_the_mean_Hall_coefficient_1e-10_m3_C": 1.42}, {"percent_of_the_conductivity": 45.4, "part_of_the_mean_Hall_coefficient_1e-10_m3_C": 5.55}, {"percent_of_the_conductivity": 46.5, "part_of_the_mean_Hall_coefficient_1e-10_m3_C": -5.32}, {"percent_of_the_conductivity": 3.9, "part_of_the_mean_Hall_coefficient_1e-10_m3_C": -1.12}]}, "magnetoresistance": {"about": "The rise of the resistivity in a field, in % and to no finer than 0.001, for equal paths. It depends only on the field times the path. A mean is over fields and currents along x, y and z. These values have no lab check.", "transverse_mean": {"r²SCAN": {"100 T nm": 4.4, "1000 T nm": 93.0}, "PBEsol": {"100 T nm": 4.4, "1000 T nm": 92.0}, "LAK": {"100 T nm": 4.3, "1000 T nm": 92.0}, "HSE06": {"100 T nm": 4.7, "1000 T nm": 98.0}, "r²SCAN with spin–orbit coupling": {"100 T nm": 3.5, "1000 T nm": 89.0}}, "longitudinal_mean": {"r²SCAN": {"100 T nm": 1.8, "1000 T nm": 33.0}, "PBEsol": {"100 T nm": 1.8, "1000 T nm": 32.0}, "LAK": {"100 T nm": 1.8, "1000 T nm": 33.0}, "HSE06": {"100 T nm": 1.8, "1000 T nm": 33.0}, "r²SCAN with spin–orbit coupling": {"100 T nm": 1.5, "1000 T nm": 32.0}}, "in_r²SCAN_at_100_T_nm": {"field along x": {"current along x": 1.2, "current along y": 3.7, "current along z": 4.4}, "field along y": {"current along x": 3.8, "current along y": 1.7, "current along z": 4.4}, "field along z": {"current along x": 4.9, "current along y": 5.2, "current along z": 2.6}}}, "Fermi_surface": {"r²SCAN": {"rho_lambda_1e-16_ohm_m2": {"xx": 15.4, "xz": 2.68, "yy": 17.5, "zx": 2.68, "zz": 22.1, "mean": 17.7}, "mean_speed_1e5_m_s": 4.67, "ballistic_conductance_1e15_S_m2": {"(001)": 0.371, "(100)": 0.442, "(010)": 0.411, "(110)": 0.432, "(101)": 0.369, "(011)": 0.406, "(111)": 0.403}}, "PBEsol": {"rho_lambda_1e-16_ohm_m2": {"xx": 15.3, "xz": 2.58, "yy": 17.5, "zx": 2.58, "zz": 22.3, "mean": 17.7}, "mean_speed_1e5_m_s": 4.3, "ballistic_conductance_1e15_S_m2": {"(001)": 0.369, "(100)": 0.444, "(010)": 0.414, "(110)": 0.432, "(101)": 0.369, "(011)": 0.406, "(111)": 0.403}}, "LAK": {"rho_lambda_1e-16_ohm_m2": {"xx": 15.7, "xz": 2.73, "yy": 17.9, "zx": 2.73, "zz": 22.1, "mean": 17.9}, "mean_speed_1e5_m_s": 4.82, "ballistic_conductance_1e15_S_m2": {"(001)": 0.368, "(100)": 0.434, "(010)": 0.402, "(110)": 0.424, "(101)": 0.365, "(011)": 0.4, "(111)": 0.397}}, "HSE06": {"rho_lambda_1e-16_ohm_m2": {"xx": 16.2, "xz": 2.19, "yy": 18.8, "zx": 2.19, "zz": 23.7, "mean": 18.9}, "mean_speed_1e5_m_s": 5.62, "ballistic_conductance_1e15_S_m2": {"(001)": 0.346, "(100)": 0.414, "(010)": 0.383, "(110)": 0.403, "(101)": 0.35, "(011)": 0.378, "(111)": 0.379}}, "r²SCAN with spin–orbit coupling": {"rho_lambda_1e-16_ohm_m2": {"xx": 19.7, "xz": 3.1, "yy": 20.5, "zx": 3.1, "zz": 28.9, "mean": 22.1}, "mean_speed_1e5_m_s": 3.83, "ballistic_conductance_1e15_S_m2": {"(001)": 0.288, "(100)": 0.349, "(010)": 0.346, "(110)": 0.355, "(101)": 0.291, "(011)": 0.333, "(111)": 0.328}}}, "at_0_K": {"Hall_coefficient_1e-10_m3_C": {"r²SCAN": {"equal_mean_free_paths": {"xx": -1.8, "xz": -1.01, "yy": 3.85, "zx": -0.535, "zz": -0.424, "mean": 0.541}, "equal_relaxation_times": {"xx": 0.732, "xz": -0.682, "yy": 3.0, "zx": -0.391, "zz": 1.41, "mean": 1.71}}}, "largest_change_of_a_component_with_finer_meshes_and_sheets_in_r²SCAN": {"equal_mean_free_paths": {"1e-10_m3_C": 0.07, "percent_of_the_largest_component": 1.8}, "equal_relaxation_times": {"1e-10_m3_C": 0.031, "percent_of_the_largest_component": 1.0}}}, "copper_calculated_likewise": {"Hall_coefficient_at_295_K_1e-10_m3_C": {"with_the_phonons'_scattering": {"r²SCAN": -0.399, "PBEsol": -0.389, "RPBE": -0.477}, "equal_mean_free_paths": {"r²SCAN": -0.357, "PBEsol": -0.358, "LAK": -0.35, "HSE06": -0.375}, "equal_relaxation_times": {"r²SCAN": -0.452, "PBEsol": -0.453, "LAK": -0.444, "HSE06": -0.472}}, "transverse_magnetoresistance_at_100_T_nm_percent": {"r²SCAN": 0.027, "PBEsol": 0.027, "LAK": 0.027, "HSE06": 0.028}}, "structure_in_r²SCAN": {"conventional_cell": {"lengths_A": [10.8816, 5.4106, 7.4628], "angles_deg": [90.0, 99.69, 90.0]}, "primitive_vectors_A": [[5.4408, -2.7053, 0.0], [5.4408, 2.7053, 0.0], [-1.2556, 0.0, 7.3564]], "fractional_sites": [["Pt", 0.8887, 0.1113, 0.25], ["Pt", 0.1113, 0.8887, 0.75], ["Pt", 0.8445, 0.3934, 0.9688], ["Pt", 0.6066, 0.1555, 0.5312], ["Pt", 0.1555, 0.6066, 0.0312], ["Pt", 0.3934, 0.8445, 0.4688], ["Pt", 0.9192, 0.3692, 0.5962], ["Pt", 0.6308, 0.0808, 0.9038], ["Pt", 0.0808, 0.6308, 0.4038], ["Pt", 0.3692, 0.9192, 0.0962], ["P", 0.7527, 0.5645, 0.277], ["P", 0.4355, 0.2473, 0.223], ["P", 0.2473, 0.4355, 0.723], ["P", 0.5645, 0.7527, 0.777]]}, "notes_on_the_results": {"doubts": ["In HSE06 the program warned of a possible lower state, with a gap or unpaired spins, though true metals can get that warning too. None was searched for.", "For a field along at least one axis, the Hall coefficient's sign depends on the scattering.", "In r²SCAN its bands' parts of the mean Hall coefficient for equal paths nearly cancel, so unequal scattering could change even its sign."]}, "run_times": ["r²SCAN relaxation of the crystal, with a search for lower electronic states, in our DFT code (14 atoms): 805 s on 32 vCPUs (Intel Xeon).", "r²SCAN Fermi sheets at 295 K, with their orbits in a magnetic field, in our DFT code, in which at least one calculation stopped for want of memory: 318 s on 16 vCPUs (Intel Xeon).", "r²SCAN Fermi sheets at 295 K, with their orbits in a magnetic field, in our DFT code (14 atoms): 148 s on 16 vCPUs (AMD EPYC).", "r²SCAN Fermi sheets at 0 K, with their orbits in a magnetic field, in our DFT code, 2 runs (14 atoms): 272 to 370 s each on 16 vCPUs (AMD EPYC 9755, Intel Xeon).", "PBEsol Fermi sheets at 295 K, with their orbits in a magnetic field, in our DFT code, in which at least one calculation stopped for want of memory: 298 s on 16 vCPUs (Intel Xeon).", "PBEsol Fermi sheets at 295 K, with their orbits in a magnetic field, in our DFT code (14 atoms): 177 s on 16 vCPUs (Intel Xeon).", "LAK Fermi sheets at 295 K, with their orbits in a magnetic field, in our DFT code, in which at least one calculation stopped for want of memory: 481 s on 16 vCPUs (Intel Xeon).", "LAK Fermi sheets at 295 K, with their orbits in a magnetic field, in our DFT code (14 atoms): 448 s on 16 vCPUs (Intel Xeon).", "HSE06 Fermi sheets at 295 K, with their orbits in a magnetic field, in our DFT code, in which at least one calculation stopped for want of memory: 513 s on 16 vCPUs (Intel Xeon).", "HSE06 Fermi sheets at 295 K, with their orbits in a magnetic field, in our DFT code (14 atoms): 117 s on 16 vCPUs (AMD EPYC).", "r²SCAN with spin–orbit coupling Fermi sheets at 295 K, with their orbits in a magnetic field, in our DFT code, in which at least one calculation stopped for want of memory: 1,192 s on 16 vCPUs (Intel Xeon).", "r²SCAN with spin–orbit coupling Fermi sheets at 295 K, with their orbits in a magnetic field, in our DFT code (14 atoms): 306 s on 16 vCPUs (AMD EPYC).", "r²SCAN Fermi sheets at 295 K, for the sum over their triangles, in our DFT code (14 atoms): 217 s on 16 vCPUs (Intel Xeon).", "PBEsol Fermi sheets at 295 K, for the sum over their triangles, in our DFT code (14 atoms): 165 s on 16 vCPUs (Intel Xeon).", "LAK Fermi sheets at 295 K, for the sum over their triangles, in our DFT code (14 atoms): 314 s on 16 vCPUs (Intel Xeon).", "HSE06 Fermi sheets at 295 K, for the sum over their triangles, in our DFT code (14 atoms): 218 s on 16 vCPUs (AMD EPYC).", "r²SCAN with spin–orbit coupling Fermi sheets at 295 K, for the sum over their triangles, in our DFT code, in which at least one calculation stopped for want of memory: 445 s on 16 vCPUs (AMD EPYC).", "r²SCAN with spin–orbit coupling Fermi sheets at 295 K, for the sum over their triangles, in our DFT code (14 atoms): 650 s on 32 vCPUs (Intel Xeon)."]}